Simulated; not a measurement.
{"material": "amorphous Ta₆₁W₃₉ oxide", "family": "optical oxide films and glasses", "design": {"base": "Ta", "second": "W", "second_percent": 39, "third": null, "third_percent": 0, "fourth": null, "fourth_percent": 0}, "nominal_atomic_percent": {"O": 72.94, "Ta": 16.51, "W": 10.55}, "method": "One cell of this glass, which learned potentials quenched from the melt and DFT then relaxed. One cell's values scatter about the glass's. Springs kept the hot anions from pairing. So fast a quench leaves more disorder than a real glass has, and the composition may really crystallise or unmix. VASP then calculated the cells in r²SCAN+rVV10 at one k-point, without spin. A cell counts as relaxed if no force is over 0.15 eV/Å. A learned potential proposes how the ions follow a strain or a field, and directions in which it slides are pinned. That can leave one cell's modulus a fifth too high. The moduli are Voigt's averages, an upper bound. Neighbours are counted within 1.32 times the cation's usual distance to its three nearest anions, and their means are over the cations. The mean bond length averages each kind of bond's median. The formation energy is from the elements' crystals and molecules, whose runs had their own cutoff and k-meshes, with no correction. The electrons' responses are plain r²SCAN's. The spectrum is of independent electrons on a finer mesh, with the empty bands raised by HSE06's shift. Tauc's line is fitted where α is 30,000 to 200,000 per cm, and no gap is given where it ends well below the cells' lowest transitions. The index is at 633 nm, from ε∞ in a finite field, with that spectrum's dispersion.", "check_against_measurements": {"summary": "Against measurements on dense films and bulk glasses of oxides and oxynitrides, this method's mean error, and its root-mean-square error in a change, were: density 1% low and 5% (45 cases); Young's modulus 18% low and 21% (29 cases); index 1% high and 3% (34 cases); dielectric constant κ 3% low and 37% (76 cases); Tauc gap 13% low and 23% (31 cases, and 1 with no value). Over amorphous materials of all sorts, they were 1% high and 2% for 50 bond lengths, and 1% high and 13% for 53 coordination numbers. No formation energy or thermal conductivity was compared.", "properties": {"density": {"bar": "met", "least_change_taken_as_resolved": "12%"}, "Young's modulus": {"bar": "missed, with an error in a change of 21% (23% among films), against a bar of 11% and 64% for predicting no change", "least_change_taken_as_resolved": "26%"}, "refractive index": {"bar": "missed, with an error in a change of 4.1% among films, against a bar of 3.5% and 19% for predicting no change", "least_change_taken_as_resolved": "7%"}, "dielectric constant κ": {"bar": "missed, with an error in a change of 37% (45% among films), against a bar of 15% and 90% for predicting no change", "least_change_taken_as_resolved": "57%"}, "Tauc gap": {"bar": "missed, with an error in a change of 23%, against a bar of 9% and 39% for predicting no change", "least_change_taken_as_resolved": "26%"}, "mean bond length": {"bar": "missed, with an error in a change of 2.7% among films, against a bar of 2% and 22% for predicting no change", "least_change_taken_as_resolved": "4%"}, "mean coordination number": {"bar": "missed, with an error in a change of 13% (15% among films), against a bar of 10% and 69% for predicting no change", "least_change_taken_as_resolved": "17%"}}}, "atoms_in_the_cell": {"O": 73, "Ta": 16, "W": 11}, "density_g_per_cm3": 6.605, "youngs_modulus_gpa": 60.284, "mean_coordination": 5.37, "mean_bond_length_angstrom": 1.901, "formation_energy_ev_per_atom": -2.672, "static_dielectric_constant": 15.238, "refractive_index": 2.028, "tauc_gap_ev": 4.334, "bulk_modulus_gpa": 50.358, "shear_modulus_gpa": 23.177, "electronic_dielectric_constant": 3.915, "hse06_gap_between_levels_at_gamma_ev": 4.415, "failures": [], "structure_from_the_learned_potential": {"cubic_cell_side_angstrom": 11.607, "positions_angstrom": {"O": [[0.265, 6.145, 1.944], [6.927, 5.132, 6.054], [10.186, 3.675, 6.985], [6.043, 6.641, 4.423], [3.231, 1.242, 8.555], [8.322, 10.447, 6.066], [5.932, 3.384, 0.105], [0.578, 2.001, 7.468], [1.355, 1.004, 10.411], [11.248, 10.603, 5.164], [1.141, 10.041, 10.29], [5.77, 11.302, 2.146], [1.498, 1.455, 4.999], [5.639, 10.85, 7.638], [0.585, 3.499, 0.856], [3.654, 10.326, 9.382], [4.989, 8.358, 2.497], [11.437, 3.551, 9.571], [6.591, 5.563, 9.369], [9.71, 6.056, 5.856], [9.367, 7.602, 9.479], [11.261, 5.854, 7.898], [4.642, 4.795, 7.564], [10.079, 10.501, 9.863], [8.208, 6.999, 7.508], [2.79, 5.075, 0.701], [0.688, 7.251, 4.814], [5.645, 9.569, 11.377], [7.36, 11.102, 9.589], [1.072, 8.642, 2.288], [6.514, 6.259, 1.595], [10.393, 9.41, 0.495], [3.214, 11.218, 3.343], [2.161, 4.139, 8.507], [11.445, 8.355, 8.627], [5.469, 3.011, 9.287], [9.475, 6.743, 1.153], [10.448, 1.744, 3.163], [3.987, 4.71, 4.947], [5.174, 0.6, 10.607], [10.239, 8.535, 3.278], [8.807, 3.757, 1.962], [3.278, 2.876, 10.565], [7.366, 9.091, 1.78], [7.831, 2.129, 10.464], [7.305, 7.542, 11.214], [7.233, 1.363, 6.614], [7.972, 3.554, 8.328], [10.165, 1.14, 6.065], [1.844, 3.796, 3.264], [8.588, 2.995, 4.955], [8.377, 11.485, 0.443], [10.313, 1.498, 11.219], [8.403, 5.682, 3.443], [4.483, 7.251, 6.215], [3.942, 2.279, 3.827], [7.648, 1.305, 2.81], [10.266, 8.494, 6.433], [5.534, 0.424, 4.719], [8.148, 4.73, 11.167], [9.338, 1.257, 8.54], [5.972, 9.594, 5.065], [3.128, 8.688, 4.529], [4.133, 1.589, 1.384], [0.184, 7.627, 11.304], [8.822, 10.714, 3.499], [6.177, 8.593, 8.966], [4.5, 7.238, 0.024], [2.634, 6.267, 3.028], [3.558, 2.687, 6.545], [8.224, 8.062, 4.878], [1.283, 4.139, 5.955], [1.233, 11.053, 7.513]], "Ta": [[7.642, 10.871, 2.018], [9.658, 9.615, 4.814], [8.918, 0.355, 10.224], [3.682, 3.132, 8.384], [5.604, 10.354, 9.629], [8.905, 2.254, 6.995], [5.023, 8.237, 4.388], [2.172, 11.42, 9.103], [0.334, 3.922, 7.611], [6.615, 11.238, 6.141], [2.553, 3.09, 4.954], [0.337, 0.557, 6.163], [7.392, 7.229, 9.357], [8.17, 5.482, 1.31], [0.233, 2.418, 10.926], [10.901, 7.99, 1.585]], "W": [[1.842, 7.724, 3.655], [1.523, 4.845, 1.807], [8.905, 2.471, 3.271], [11.28, 9.054, 10.304], [4.684, 2.145, 11.383], [5.088, 5.568, 6.024], [8.145, 6.295, 5.07], [7.142, 3.68, 9.906], [5.824, 7.958, 0.811], [10.105, 7.227, 7.683], [4.532, 0.661, 3.184]]}}, "structure_relaxed_by_dft": {"cubic_cell_side_angstrom": 11.523, "positions_angstrom": {"O": [[0.385, 6.196, 2.002], [6.909, 5.062, 5.99], [10.135, 3.646, 6.817], [5.975, 6.611, 4.422], [3.228, 1.184, 8.507], [8.239, 10.396, 6.067], [5.951, 3.48, 0.098], [0.571, 1.948, 7.387], [1.333, 1.014, 10.328], [11.182, 10.482, 5.084], [1.099, 9.946, 10.222], [5.671, 11.104, 2.083], [1.502, 1.397, 4.922], [5.518, 10.736, 7.635], [0.64, 3.595, 0.816], [3.642, 10.236, 9.456], [4.836, 8.343, 2.532], [11.315, 3.503, 9.47], [6.456, 5.536, 9.297], [9.645, 6.041, 5.786], [9.38, 7.668, 9.466], [11.208, 5.782, 7.836], [4.619, 4.707, 7.524], [10.054, 10.457, 9.712], [8.215, 6.825, 7.604], [2.97, 5.017, 0.8], [0.604, 7.184, 4.821], [5.772, 9.47, 11.338], [7.342, 11.062, 9.449], [1.053, 8.676, 2.317], [6.316, 6.195, 1.696], [10.235, 9.306, 0.445], [3.157, 11.152, 3.294], [2.144, 4.075, 8.454], [11.461, 8.256, 8.518], [5.454, 2.94, 9.235], [9.508, 6.629, 1.174], [10.234, 1.787, 2.92], [4.029, 4.598, 4.897], [5.224, 0.608, 10.564], [10.109, 8.491, 3.256], [8.506, 3.8, 1.803], [3.276, 2.866, 10.512], [7.325, 8.93, 1.853], [7.8, 2.132, 10.361], [7.322, 7.241, 11.309], [7.117, 1.381, 6.597], [7.938, 3.569, 8.193], [10.088, 1.105, 5.943], [1.852, 3.758, 3.247], [8.449, 2.949, 4.823], [8.307, 11.334, 0.383], [10.23, 1.511, 11.182], [8.34, 5.705, 3.33], [4.347, 7.149, 6.185], [3.964, 2.264, 3.779], [7.432, 1.306, 2.648], [10.137, 8.466, 6.402], [5.507, 0.376, 4.671], [8.218, 4.759, 10.924], [9.287, 1.299, 8.427], [5.879, 9.489, 5.123], [2.997, 8.696, 4.592], [4.195, 1.616, 1.378], [0.22, 7.565, 11.241], [8.679, 10.705, 3.492], [6.214, 8.513, 8.974], [4.412, 7.28, 0.024], [2.695, 6.26, 3.117], [3.569, 2.599, 6.502], [8.117, 8.034, 4.894], [1.325, 4.115, 5.901], [1.235, 10.914, 7.459]], "Ta": [[7.551, 10.744, 1.959], [9.538, 9.569, 4.775], [8.901, 0.392, 10.107], [3.668, 3.062, 8.349], [5.597, 10.31, 9.618], [8.839, 2.248, 6.841], [4.885, 8.174, 4.444], [2.143, 11.29, 9.073], [0.343, 3.879, 7.535], [6.528, 11.158, 6.156], [2.575, 3.011, 4.926], [0.35, 0.5, 6.104], [7.377, 7.152, 9.384], [8.017, 5.577, 1.157], [0.236, 2.435, 10.868], [10.849, 7.951, 1.583]], "W": [[1.775, 7.688, 3.681], [1.619, 4.852, 1.828], [8.685, 2.497, 3.091], [11.148, 8.942, 10.207], [4.736, 2.191, 11.294], [5.071, 5.494, 5.994], [8.082, 6.25, 4.979], [7.14, 3.695, 9.779], [5.727, 7.88, 0.926], [10.082, 7.186, 7.638], [4.519, 0.632, 3.136]]}}, "run_times": ["melt and quench on the learned potential PET-MAD-S 1.6 (with VASP's single points, to correct its pressure), 6 runs (96 to 100 atoms): 5,541 to 8,319 s each on 4 vCPUs (AMD EPYC, Intel Xeon).", "r²SCAN+rVV10 relaxation in VASP, 6 runs (96 to 100 atoms): 506 to 2,678 s each on 16 vCPUs (AMD EPYC).", "r²SCAN response to a field in VASP, 4 runs (96 to 100 atoms): 1,604 to 3,260 s each on 16 vCPUs (AMD EPYC, Intel Xeon).", "r²SCAN response to a field in VASP (again, by damped steps, as the Born charges had missed their sum rule), 2 runs (96 to 100 atoms): 3,127 to 8,946 s each on 16 vCPUs (AMD EPYC, Intel Xeon).", "r²SCAN+rVV10 force constants in VASP, 4 runs (96 to 100 atoms): 731 to 1,125 s each on 16 vCPUs (AMD EPYC, Intel Xeon).", "r²SCAN+rVV10 elastic constants in VASP, 5 runs (96 to 100 atoms): 639 to 2,250 s each on 16 vCPUs (AMD EPYC, Intel Xeon).", "HSE06 levels in VASP, 4 runs (96 to 100 atoms): 255 to 335 s each on 16 vCPUs (AMD EPYC, Intel Xeon).", "r²SCAN optical spectrum in VASP, 4 runs (96 to 100 atoms): 384 to 876 s each on 16 vCPUs (AMD EPYC, Intel Xeon).", "r²SCAN+rVV10 elastic constants in VASP, with no result: 1,208 s on 16 vCPUs (Intel Xeon)."]}